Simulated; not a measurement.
{"formula": "Cs2CdFe(CN)6", "space_group": "Fm-3m", "property": "Seebeck coefficient against doping and temperature", "of": {"carriers": "holes"}, "method": {"name": "Boltzmann equation at a constant relaxation time, on r²SCAN's bands with spin–orbit coupling", "program": "The DFT code and BoltzTraP2 26.3.1", "known_error": "In our only tests with gaps over 1 eV in r²SCAN, on three oxides and TiCoSb, whose gaps reach 2.2 eV, it fell short of all 14 measured coefficients, typically by a third."}, "notes": ["BoltzTraP2 interpolated the bands from 35 k-points that symmetry leaves distinct, and misses further points near the edges by about 1 meV.", "Each mass is that of one parabolic band with as many holes and the same conductivity or Seebeck coefficient.", "While one sign of carrier conducts, the coefficient depends on how the relaxation time changes with energy, and not on its length. The second set of values has scattering in proportion to the density of states, which in doped crystals missed measurements by more, nearly always falling short, and sometimes had the wrong sign.", "Doping only moves the Fermi level in the static crystal's bands, which is crude at 10²¹ per cm³. Phonon drag and polarons are left out, and whether the crystal can be so doped or so heated isn't calculated.", "The remaining notes are on the crystal's structure and ground state.", "The gap in r²SCAN is typically 20 to 30% too narrow, by our tests."], "caution": "Some of these results are doubtful; see the notes after them.", "values": {"net_doping_per_cm3": [1e+18, 1e+19, 1e+20, 1e+21], "seebeck_coefficient_microvolt_per_K": {"300 K": [752, 554, 355, 159], "600 K": [799, 601, 402, 202], "900 K": [818, 620, 421, 220]}, "seebeck_coefficient_with_scattering_by_density_of_states_microvolt_per_K": {"300 K": [713, 515, 318, 127], "600 K": [774, 576, 377, 178], "900 K": [801, 602, 404, 203]}, "conductivity_over_relaxation_time_1e18_per_ohm_m_s": {"300 K": [0.005, 0.05, 0.49, 4.4], "600 K": [0.003, 0.03, 0.3, 2.7], "900 K": [0.002, 0.02, 0.2, 1.9]}, "fermi_level_below_the_valence_band_top_eV": {"300 K": [-0.17, -0.11, -0.05, 0.02], "600 K": [-0.4, -0.28, -0.16, -0.04], "900 K": [-0.64, -0.46, -0.29, -0.1]}, "conductivity_mass_in_electron_masses": {"300 K": [5.7, 5.7, 5.7, 6.4], "600 K": [9.4, 9.4, 9.5, 10], "900 K": [14, 14, 14, 15]}, "seebeck_mass_in_electron_masses": {"300 K": [7.4, 7.4, 7.3, 6.7], "600 K": [5.3, 5.3, 5.3, 4.9], "900 K": [4.1, 4.1, 4.1, 3.8]}, "highest_power_factor_over_relaxation_time_1e10_W_per_m_K2_s": {"300 K": 11, "600 K": 11, "900 K": 9.0}, "doping_at_that_power_factor_per_cm3": {"300 K": 7e+20, "600 K": 1e+21, "900 K": 1e+21}, "seebeck_coefficient_at_that_power_factor_microvolt_per_K": {"300 K": 185, "600 K": 202, "900 K": 220}, "gap_of_these_bands_eV": 4.68}, "structure": {"cell": {"a": 10.711}, "sites": [["Cs", "8c", 0.25, 0.25, 0.25], ["Cd", "4a", 0, 0, 0], ["Fe", "4b", 0.5, 0.5, 0.5], ["C", "24e", 0.325, 0, 0], ["N", "24e", 0.216, 0, 0]], "relaxed_in": "r²SCAN", "starting_structure": "a calculated one from the Materials Project"}, "ground_state": {"method": "r²SCAN", "program": "dft", "energy_above_hull_meV_per_atom": 12, "magnetic_order": "none"}, "notes_on_the_results": {"notes": ["The holes are so heavy that they may hop rather than move in bands, which the calculation assumes.", "The bands have a gap of 4.68 eV, against a gap of 4.71 eV without spin–orbit coupling.", "Within 0.3 eV of their top, the valence bands have maxima at X (3 valleys), at X (3 valleys, 0.05 eV lower) and at W (one valley, 0.19 eV lower). Valleys with a barrier of under 15 meV between them count as one.", "The highest power factor is sought among the dopings of 10¹⁷ to 10²¹ per cm³ that give the coefficient the carriers' own sign, and leave the Fermi level within 0.5 eV of the gap. At 600 and 900 K it is still rising at one of those limits."]}, "run_times": {"this_property": ["r²SCAN+SOC single point with band energies, 2 runs (16 atoms, 3×3×3 k-mesh): 6 s (bands at 10 k-points) and 13 s (bands at 55 k-points) on 16 vCPUs (AMD EPYC).", "r²SCAN+SOC single point with band energies (16 atoms, 3×3×3 k-mesh, bands at 2 k-points): 13 s on 4 vCPUs (AMD EPYC).", "BoltzTraP2, band interpolation and Boltzmann transport (16 atoms, 14 bands, 35 irreducible k-points): 6 s on 4 vCPUs (Intel Xeon).", "BoltzTraP2, band interpolation and search for valleys (16 atoms, 14 bands, 35 irreducible k-points): 3 s on 4 vCPUs (Intel Xeon).", "Together these used 6.5 vCPU-minutes."]}}